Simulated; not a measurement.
{"series": "As on N's site in different crystals, at a charge of +1, as a scatterer of heat", "what_changes": "the host, in order of its own conductivity", "about": "These values are gathered from the members' own records, and the series may have further members that aren't given here. A pair of members is compared in the methods that have both. The methods disagree on it if two put it in opposite orders, each by more than any stated margin, and it's otherwise too close to tell if one is within that margin. Signs are counted likewise. A percentage is null where the mean size is within the margin. Agreement between methods doesn't show that they're right.", "quantities": [{"quantity": "the thermal resistivity that 1e20 defects per cm³ add at 300 K, in m K/kW", "methods_and_checks": ["Each value is from VASP's force constants in that method, our T-matrix for one defect, and phono3py's Boltzmann equation, with our own sum over the three lowest branches. HSE06 and PBEsol take part of their force constants from r²SCAN, so the three aren't independent. Scattering by free carriers is left out, and for dopants that give them the measured added resistivity is typically four times r²SCAN's. For other impurities r²SCAN's is typically off by a factor of 1.6, either way. Both missed our pass mark of 1.5. Defects nearly always lower the conductivity, so the tally of signs says little here."], "members": [{"member": "GaN", "note": "It's rough in r²SCAN and HSE06, for a reason that its own record gives.", "r²SCAN": 7.33, "HSE06": 8.96}, {"member": "AlN", "r²SCAN": 7.47, "PBEsol": 9.28}]}, {"quantity": "the fall in the conductivity, as a mean over directions, at 300 K with 1e20 defects per cm³, in per cent", "methods_and_checks": ["Each value is from VASP's force constants in that method, our T-matrix for one defect, and phono3py's Boltzmann equation, with our own sum over the three lowest branches. HSE06 and PBEsol take part of their force constants from r²SCAN, so the three aren't independent. Scattering by free carriers is left out, and for dopants that give them the measured added resistivity is typically four times r²SCAN's. For other impurities r²SCAN's is typically off by a factor of 1.6, either way. Both missed our pass mark of 1.5. Defects nearly always lower the conductivity, so the tally of signs says little here."], "members": [{"member": "GaN", "note": "It's rough in r²SCAN and HSE06, for a reason that its own record gives.", "r²SCAN": 63.4, "HSE06": 67.7}, {"member": "AlN", "r²SCAN": 71.7, "PBEsol": 74.1}]}, {"quantity": "the guest's mean stiffness against being moved alone, as a change in per cent from that of the atom that it replaces", "methods_and_checks": ["Each value is from VASP's force constants in that method, our T-matrix for one defect, and phono3py's Boltzmann equation, with our own sum over the three lowest branches. HSE06 and PBEsol take part of their force constants from r²SCAN, so the three aren't independent. Scattering by free carriers is left out, and for dopants that give them the measured added resistivity is typically four times r²SCAN's. For other impurities r²SCAN's is typically off by a factor of 1.6, either way. Both missed our pass mark of 1.5."], "members": [{"member": "GaN", "note": "It's rough in r²SCAN and HSE06, for a reason that its own record gives.", "r²SCAN": -8.0, "HSE06": -13.0}, {"member": "AlN", "r²SCAN": -19.0, "PBEsol": -18.0}]}]}